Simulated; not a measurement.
{"formula": "Sr8MgMn6O20", "space_group": "P1", "property": "orbital make-up of the electronic states", "method": {"name": "r²SCAN+U (U = 1.7 eV on Mn), with Löwdin's projections of the states", "program": "our DFT code", "known_error": "In our tests on eleven compounds of Cr to Ni, VASP's U, which acts on other orbitals than our DFT code's, gave the d states 1 to 9 points more of the valence edge, in one made the lowest empty state another band's, and moved the d states' centre up by up to 0.4 eV and the anion's p down by up to 0.6 in the five where those were compared, while another choice of orbitals often changes a share by 10 to 60% of itself."}, "notes": ["Our DFT code projects the states on free atoms' orbitals, made orthogonal by Löwdin's method, and our own script averages over energy, so counts and shares are approximate.", "A shell's centre is the mean energy of the middle 80% of its filled states, over all its element's atoms, and its marks are the means around their 10% and 90% points. Its count includes its share of the bonds, so a formally empty shell has one too.", "What a shell has below the lowest energy that is counted, as in the 2s bands of N, O and F, is left out, so its count can be short.", "Energies are from the valence-band top, and states are counted down to −12 eV. A shell may have gaps between its marks, so its centre is a mean and needn't be a level. Weight in a distant band can pull a mark far out, and the centre too.", "The U lowers the filled states of the shell that it acts on and raises the empty ones, so these figures depend on its size.", "The shares of the highest filled and the lowest empty state are means over any states that are degenerate with them. Those within 0.3 eV can differ, since a flatter band nearby can outweigh that state.", "The rest of the states lies in shells that aren't named, such as most elements' outer s, or in no orbital, as between the atoms. Most metals' empty p shells aren't projected on, so their neighbours' counts and shares take in part of that weight.", "The empty d shell of Sr is projected on for the shares, and not for the counts.", "The d shell of Sr is wide enough to take in part of the neighbours' states, so its weight in the filled states can be too high.", "The remaining notes are on the crystal's structure and ground state.", "In our tests on oxides, the gap in r²SCAN with a U missed measured ones by 0.5 eV on average, and was about as often too wide as too narrow.", "r²SCAN+U can choose the wrong magnetic order, or give one to a crystal that really has none."], "caution": "The crystal's structure or ground state is in some doubt; see the notes after the results.", "values": {"filled_shells": {"Mn 3d": {"electrons_per_atom": 4.9, "centre_eV": -4.06, "lower_mark_eV": -5.9, "upper_mark_eV": -1.3}, "O 2p": {"electrons_per_atom": 5.2, "centre_eV": -2.79, "lower_mark_eV": -5.1, "upper_mark_eV": -1.1}}, "shares_within_0.3_eV_of_the_valence_band_top_percent": {"O 2p": 56, "Mn 3d": 36, "Sr 4d": 3, "the rest": 5}, "shares_within_0.3_eV_of_the_conduction_band_bottom_percent": {"Mn 3d": 58, "O 2p": 32, "Sr 4d": 3, "the rest": 7}, "shares_of_the_highest_filled_state_percent": {"O 2p": 52, "Mn 3d": 41, "Sr 4d": 2, "the rest": 5}, "shares_of_the_lowest_empty_state_percent": {"Mn 3d": 56, "O 2p": 33, "Sr 4d": 3, "the rest": 8}}, "structure": {"cell": {"a": 5.49, "b": 6.703, "c": 13.4, "alpha": 88.83, "beta": 89.27, "gamma": 66.21}, "sites": [["Sr", "1a", 0, 0, 0], ["Sr", "1a", 0.0038, 0.9513, 0.2994], ["Sr", "1a", 0.2326, 0.5037, 0.5331], ["Sr", "1a", 0.2986, 0.4147, 0.9623], ["Sr", "1a", 0.4734, 0.0223, 0.7739], ["Sr", "1a", 0.5196, 0.9182, 0.5095], ["Sr", "1a", 0.7375, 0.5189, 0.2899], ["Sr", "1a", 0.761, 0.4501, 0.7537], ["Mg", "1a", 0.2277, 0.5306, 0.1675], ["Mn", "1a", 0.1257, 0.7232, 0.7865], ["Mn", "1a", 0.3728, 0.2368, 0.3071], ["Mn", "1a", 0.5148, 0.9794, 0.1495], ["Mn", "1a", 0.6482, 0.6878, 0.9867], ["Mn", "1a", 0.8598, 0.2391, 0.4949], ["Mn", "1a", 0.9906, 0.9775, 0.6393], ["O", "1a", 0.0248, 0.9093, 0.5014], ["O", "1a", 0.1079, 0.2219, 0.3956], ["O", "1a", 0.1088, 0.2003, 0.6006], ["O", "1a", 0.1714, 0.2357, 0.1876], ["O", "1a", 0.2184, 0.5476, 0.3125], ["O", "1a", 0.2724, 0.4209, 0.7846], ["O", "1a", 0.3293, 0.7612, 0.672], ["O", "1a", 0.3731, 0.7345, 0.8736], ["O", "1a", 0.3935, 0.6808, 0.0857], ["O", "1a", 0.4861, 0.0212, 0.008], ["O", "1a", 0.5135, 0.922, 0.2938], ["O", "1a", 0.6102, 0.2112, 0.4086], ["O", "1a", 0.6106, 0.2479, 0.209], ["O", "1a", 0.6549, 0.1989, 0.6063], ["O", "1a", 0.7117, 0.5329, 0.4881], ["O", "1a", 0.8058, 0.3904, 0.9605], ["O", "1a", 0.8652, 0.762, 0.6755], ["O", "1a", 0.8661, 0.7607, 0.1358], ["O", "1a", 0.8849, 0.7428, 0.8911], ["O", "1a", 0.9626, 0.0453, 0.776]], "relaxed_in": "r²SCAN+U (U = 1.7 eV on Mn)", "starting_structure": "a calculated one from the Materials Project"}, "ground_state": {"method": "r²SCAN+U", "program": "our DFT code", "energy_above_hull_meV_per_atom": 72, "magnetic_order": "antiferromagnetic"}, "notes_on_the_results": {"notes": ["The remaining notes are on the crystal's structure and ground state.", "The electrons with a U may settle in several states, and this is the lowest that a search found in this cell."]}, "run_times": {"this_property": ["Our DFT code, r²SCAN+U single point with density of states, 2 runs (70 atoms, 45 k-points, 275-point k-mesh for the density of states, spin-polarised): 65 to 75 min each on 16 vCPUs (AMD EPYC).", "Of these, the runs added for the analysis of the shells (methods run: r²SCAN+U) used 20 vCPU-hours.", "Of these, the runs added for the analysis of the band edges (methods run: r²SCAN+U) used 17 vCPU-hours.", "A calculation may also rest on runs that weren't added for it."]}}